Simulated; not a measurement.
{"formula": "C14H15N3OS2", "space_group": "P-1", "property": "refractive index and optical absorption", "method": {"name": "r²SCAN+rVV10 by independent particles, moved to HSE06's gap, without excitons, local fields, phonons or spin–orbit coupling", "program": "dft", "known_error": "In our tests on three crystals of molecules or rare-gas atoms the refractive index was 6 to 9% too high, partly because their relaxed cells are denser than the measured ones."}, "notes": ["Local fields, which are strong in a molecule or a molecular ion, would lower the index most along its bonds, and can halve the birefringence, though they hardly changed a carbonate's.", "The onsets rest on HSE06's gap, which is too narrow in such crystals, and leave out excitons, which lower a real edge and so take back much of that error, or reverse it. In our two tests, that gap lay 0.3 and 0.4 eV above the measured edge of absorption.", "Coordinates of k are in the reciprocal axes of the conventional cell.", "The remaining notes are on the crystal's structure and ground state.", "In a crystal of molecules, the gap in r²SCAN+rVV10 was typically 35 to 45% narrower than by G₀W₀ in our tests."], "structure": {"cell": {"a": 4.478, "b": 12.277, "c": 13.276, "alpha": 66.5, "beta": 86.32, "gamma": 88.54}, "sites": [["C", "2i", 0.0406, 0.2871, 0.4105], ["C", "2i", 0.0535, 0.3551, 0.0963], ["C", "2i", 0.184, 0.7973, 0.7378], ["C", "2i", 0.1985, 0.1485, 0.1516], ["C", "2i", 0.1971, 0.7237, 0.1284], ["C", "2i", 0.209, 0.8457, 0.0619], ["C", "2i", 0.2684, 0.3652, 0.5317], ["C", "2i", 0.2631, 0.1508, 0.5838], ["C", "2i", 0.3293, 0.1775, 0.6828], ["C", "2i", 0.3787, 0.6445, 0.1033], ["C", "2i", 0.4098, 0.1918, 0.0567], ["C", "2i", 0.4032, 0.8874, 0.9696], ["C", "2i", 0.4209, 0.3145, 0.9896], ["C", "2i", 0.4575, 0.3032, 0.63], ["H", "2i", 0.0989, 0.584, 0.8859], ["H", "2i", 0.0684, 0.4061, 0.5535], ["H", "2i", 0.0428, 0.6904, 0.2005], ["H", "2i", 0.0674, 0.9071, 0.0834], ["H", "2i", 0.078, 0.0884, 0.6017], ["H", "2i", 0.1198, 0.1751, 0.7307], ["H", "2i", 0.3285, 0.7221, 0.7445], ["H", "2i", 0.3128, 0.8735, 0.7331], ["H", "2i", 0.3097, 0.7003, 0.3985], ["H", "2i", 0.3875, 0.433, 0.4612], ["H", "2i", 0.3699, 0.5501, 0.1542], ["H", "2i", 0.45, 0.3496, 0.6851], ["H", "2i", 0.4163, 0.981, 0.9167], ["H", "2i", 0.4599, 0.1161, 0.5527], ["H", "2i", 0.4827, 0.1125, 0.7356], ["O", "2i", 0.1624, 0.0442, 0.2155], ["N", "2i", 0.0286, 0.2378, 0.1676], ["N", "2i", 0.1821, 0.2682, 0.5011], ["N", "2i", 0.2381, 0.3952, 0.0113], ["S", "2i", -0.0071, 0.1524, 0.3917], ["S", "2i", 0.0781, 0.5798, 0.6741]], "relaxed_in": "r²SCAN+rVV10", "starting_structure": "a measured one from the Crystallography Open Database"}, "values": {"refractive_index_at_long_wavelengths": 1.85, "electronic_permittivity": 3.41, "refractive_index_at_589_nm": 1.9, "refractive_index_at_589_nm_by_polarisation": {"at 32° from a": 1.71, "at 37° from c": 1.97, "at 39° from b": 2.01}, "birefringence_at_long_wavelengths": 0.261, "birefringence_at_589_nm": 0.298, "abbe_number": 19, "onset_of_direct_absorption_at_1_per_μm_eV": 4.05, "onset_above_band_gap_eV": 0.3, "onset_of_direct_absorption_at_10_per_μm_eV": 4.34, "direct_absorption_at_589_nm_per_μm": 0, "efficiency_of_an_ideal_solar_cell_0.5_μm_thick_by_direct_absorption_percent": 0.1}, "ground_state": {"method": "r²SCAN+rVV10", "program": "dft", "energy_above_hull_meV_per_atom": 184, "magnetic_order": "none"}, "notes_on_the_results": {"notes": ["Every transition is moved up by 0.83 eV, which makes the least direct gap 3.74 eV, as in HSE06. That is also its band gap.", "The transition across r²SCAN+rVV10's least direct gap, at the zone-boundary point k = (0, 0.5, 0), is forbidden or nearly so: its Kane energy 2|p|²/m is under 0.01 eV. The first transition at that point whose mean Kane energy is 1 eV or more lies 0.64 eV higher.", "Direct absorption that is under 1 per μm, but can still matter in a thick piece, begins at the least direct gap of 3.74 eV.", "Some polarisation reaches 1 per μm at 4.03 eV, and at 4.11 eV all of them do, a spread of 0.09 eV. The first polarisation lies at 34° from c and the last at 24° from a, 88° apart.", "Up to 11 eV, the mean ε₂, smoothed by 0.1 eV, has peaks of 5.0 at 4.9 eV, 2.4 at 6.0 eV, 1.9 at 7.6 eV and 2.1 at 8.8 eV.", "The remaining notes are on the crystal's structure and ground state.", "Its volume ends 6% smaller than in the measured structure from which it began. The calculation leaves out thermal and zero-point expansion."]}, "run_times": {"this_property": ["HSE06 single point with band energies (70 atoms, 20 k-points, bands at 6 k-points): 83 s on 32 vCPUs (Intel Xeon).", "r²SCAN+rVV10 single point with independent-particle optics (70 atoms, 32 k-points, 269 bands, k·p interpolation between the k-points): 91 s on 16 vCPUs (Intel Xeon).", "r²SCAN+rVV10 single point with independent-particle optics (70 atoms, 32 k-points, 1 k-point for the optics, 97 empty bands): 36 s on 16 vCPUs (AMD EPYC).", "Together these used 78 vCPU-minutes."]}}